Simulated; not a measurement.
{"formula": "Ba2PbYbO6", "space_group": "P-1", "property": "band gap", "method": {"name": "HSE06, without phonons or spin–orbit coupling", "program": "dft", "known_error": "In our tests HSE06 left no gap in two magnets that are measured to have one of about 1 eV or more."}, "notes": ["The calculation keeps the crystal's symmetry, so it could miss a gap that needs orbitals or charges to order, or atoms to pair.", "The remaining notes are on the crystal's structure and ground state.", "The crystal's structure is within 0.1 Å of space group I4/m.", "r²SCAN binds trivalent Yb too weakly, by about 0.6 eV for each Yb atom beyond its usual error, and divalent YbCl₂ by 0.4, in our tests against measurement. It also puts Yb's filled 4f levels too high, which narrows the gap of a compound of divalent Yb or closes it.", "r²SCAN can choose the wrong magnetic order, or give one to a crystal that really has none."], "caution": "Some of these results are doubtful; see the notes after them.", "values": {"band_gap_eV": 0.0}, "structure": {"cell": {"a": 6.012, "b": 6.015, "c": 6.043, "alpha": 60.21, "beta": 60.31, "gamma": 90}, "sites": [["Ba", "2i", 0.2494, 0.75, 0.5001], ["Pb", "1a", 0, 0, 0], ["Yb", "1e", 0.5, 0.5, 0], ["O", "2i", 0.2148, 0.2897, 0.9995], ["O", "2i", 0.2435, 0.252, 0.5031], ["O", "2i", 0.2933, 0.7891, 0.9923]], "relaxed_in": "r²SCAN", "starting_structure": "a guess, made by putting other elements into another crystal's structure, and relaxing or resizing it with learned potentials"}, "ground_state": {"method": "r²SCAN", "program": "dft", "energy_above_hull_meV_per_atom": 19, "band_gap_eV": 0.23, "band_gap_with_spin_orbit_eV": 0.19, "magnetic_order": "antiferromagnetic", "kind_of_order_is_decided_in_this_method": false}, "notes_on_the_results": {"notes": ["HSE06 closes the semilocal gap, though in our runs on magnetic salts it nearly always widened so narrow a gap, so its electrons may have settled in another state.", "The valence and conduction bands overlap, by at least 0.61 eV.", "The remaining notes are on the crystal's structure and ground state.", "The crystal's relaxation began in space group R-3 with 10 atoms in the primitive cell, and didn't keep that symmetry.", "The magnetic order is undecided, since the states that were compared may fill their orbitals differently."]}, "run_times": {"this_property": ["HSE06 single point with band energies (20 atoms, 24 k-points, bands at 11 k-points, spin-polarised): 1.8 h on 16 vCPUs (Intel Xeon)."]}}